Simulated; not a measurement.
{"formula": "CdGaSbS", "space_group": "R3m", "property": "point defect", "of": {"defect": "Pr on Cd's site"}, "method": {"name": "HSE06 supercell at one k-point, with the atoms held where r²SCAN+rVV10 left them after a search in PBEsol, and corrected for its size, with the 4f electrons of Pr held in the core, as many as Pr³⁺ has", "program": "VASP 6.6.1, with our DFT code for the band gap and the permittivities, and pydefect 0.10.1 for the correction", "known_error": "This sort of defect wasn't checked systematically, but donors' levels deeper than 0.1 eV were 0.3 eV from measured ones on average, and anion vacancies' 0.5 eV; any level at which the 4f shell of Pr gains or loses an electron is missing, and so is any charge that needs one."}, "notes": ["Charges from +1 to −1 were calculated, in a supercell of 48 atoms whose images lie 11.2 Å apart. There, at one mean-value k-point, away from Γ, VASP relaxed ten defect structures with PBEsol, and then, with r²SCAN+rVV10, the best at each charge that the defect held. A relaxation stops, often at its first step in the second functional, once it is predicted to gain under 4 meV more in the first or 8 meV in the second, and that gain is counted. One that runs out of steps may have up to 50 meV left. The size correction (after Kumagai and Oba) uses a static permittivity of 11.7 to 12.4 by axis.", "Only the nearest neighbours are listed, so longer bonds may be left out.", "A shallow level's depth isn't the hybrid's own, since the model takes its mass and permittivity from the study in r²SCAN.", "The remaining notes are on the crystal's structure and ground state.", "Without spin–orbit coupling, a narrow gap in r²SCAN+rVV10 of a compound of Sb, Te, Hg or Tl can be too wide as well as too narrow.", "With spin–orbit coupling a gap in r²SCAN+rVV10 is usually too narrow, so it needn't be nearer the real one than the gap without."], "caution": "Some of these results are doubtful; see the notes after them.", "structure": {"cell": {"a": 4.239, "c": 20.65}, "sites": [["Cd", "3a", 0, 0, 0], ["Ga", "3a", 0, 0, 0.489], ["Sb", "3a", 0, 0, 0.8655], ["S", "3a", 0, 0, 0.3762]], "relaxed_in": "r²SCAN+rVV10", "starting_structure": "a calculated one, made by putting other elements into a structure from the Materials Project or the Crystallography Open Database and relaxing it with the learned potential PET-OMat"}, "values": {"host_band_gap_eV": 0.91, "stable_charges": [1, 0], "transition_levels": [{"charges": "+1/0", "above_valence_band_eV": 0.9, "below_conduction_band_eV": 0.01, "kind": "shallow donor"}]}, "ground_state": {"method": "r²SCAN+rVV10", "program": "our DFT code", "energy_above_hull_meV_per_atom": 14, "magnetic_order": "none"}, "repeats": [{"of": "the study of a defect in HSE06", "report": ["Our DFT code repeated one HSE06 run for each charge that counts, on the structure that was picked from VASP's runs, with other PAW files. Counting from the valence-band top, it has (+1/0) shallow, about 0.013 eV from the conduction-band bottom by a hydrogen-like model (shallow, about 0.013 eV from the conduction-band bottom by a hydrogen-like model). VASP's values are in brackets. Any hydrogen-like estimate comes from our DFT code's own mass. The gap, the step from the supercell's k-point to the true valence-band top and the permittivity weren't repeated. Our DFT code's orbitals weren't examined, so VASP's runs decide which states count. A shallow level is a hydrogen-like estimate, and the search for a deeper state wasn't repeated. The f projector that our DFT code uses for Pr was set by agreement with VASP, so this repeat isn't wholly independent.", "VASP finds no acceptor level, and the states that our DFT code repeated give none.", "The repeat doesn't remove any doubt that the notes give."], "run_times": {"this_calculation": ["Our DFT code, HSE06 single point (48 atoms, 1 k-point, charged cell): 4.2 min on 16 vCPUs (Intel Xeon).", "Our DFT code, HSE06 single point (48 atoms, 1 k-point): 37 s on 16 vCPUs (AMD EPYC).", "pydefect, finite-size charge corrections: 2 s on 4 vCPUs (AMD EPYC).", "Our DFT code, r²SCAN+rVV10 single point with band energies (4 atoms, 196 k-points, bands at 26 k-points): 11 s on 4 vCPUs (Intel Xeon).", "Together these used 78 vCPU-minutes."]}}], "notes_on_the_results": {"notes": ["VASP then ran HSE06 on two of the defect's structures and on the perfect cell, with the atoms held. Those are the states that were stable in r²SCAN or might become so, and the hybrid hasn't tested any other charge. The valence-band top is the perfect cell's highest level, moved by r²SCAN's step from its k-point to the true top, and the gap of 0.9 eV is HSE06's by our DFT code. These values leave out spin–orbit coupling, which narrows the ground state's gap by 0.20 eV.", "As the Fermi level rises through the gap, the defect's charge goes from +1 to 0. (+1/0) is shallow: no deeper state of its electron was found, and a hydrogen-like model with a calculated band mass of 0.14 free-electron masses binds it by roughly 0.013 eV. No negative state was found to be stable in the gap.", "Counting from the valence-band top, the study from r²SCAN+rVV10's energies, in the same gap, has (+1/0) shallow, about 0.013 eV from the conduction-band bottom by a hydrogen-like model.", "At a charge of +1, it has 3 S at 2.76 Å and 1 Sb at 3.50 Å, where Cd had 3 S at 2.60 Å and 1 Sb at 2.78 Å, and lies 1.1 Å off the site.", "In HSE06 some of the charge is in a band at a charge of 0, so that state is left out.", "The 4f electrons of Pr are held in the core, so any band edge, level or trapping that they would bring is left out. At a charge of −1 the extra electrons spread widely from each of the search's usual starting structures that settled in PBEsol, whose conduction band lies too low. So four distorted starting structures were relaxed again at a k-point where that band lies 0.45 eV higher. The lowest structure that kept those electrons localised gave no such state back at the usual k-point, with its atoms held. A DX centre isn't ruled out.", "These further numbers aren't settled. A state at a charge of 0 isn't counted, since some of the charge is in a band. If it is counted, then by HSE06's own states, at +1 and 0, (+1/0) lies 0.57 eV inside the conduction band. The energy of so spread an electron depends on the cell. At its one k-point, the perfect crystal's lowest empty level lies 0.79 eV above the conduction-band bottom, and the electron gains up to 0.10 eV by exchange with itself."]}, "run_times": {"this_property": ["Our DFT code, r²SCAN single point, 2 runs (4 atoms): 6 s (108 k-points) and 8 s (392 k-points) on 4 vCPUs (AMD EPYC).", "Our DFT code, r²SCAN single point with band energies, 4 runs (4 atoms): from 5 s (196 k-points, bands at 4 k-points) to 13 s (242 k-points, bands at 150 k-points) on 4 vCPUs (AMD EPYC), summing to 32 s.", "Our DFT code, HSE06 single point with band energies (4 atoms, 196 k-points, bands at 1 k-point): 36 s on 16 vCPUs (AMD EPYC).", "Our DFT code, r²SCAN DFPT Γ-point phonons, permittivity and Born charges with their ground state (4 atoms, 392 k-points, further k-points of its own for the field's response): 1.7 min on 4 vCPUs (AMD EPYC).", "pydefect, finite-size charge corrections, 11 runs: 1 to 2 s each on 4 vCPUs (AMD EPYC), summing to 21 s.", "Its runs, timed or not, include those on the perfect crystal, and the semilocal search for the defect's structures."]}}